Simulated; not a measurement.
{"formula": "Fe6AlGe", "space_group": "P-6m2", "property": "relaxed structure and formation energy", "method": {"name": "r²SCAN", "program": "dft", "known_error": "On magnetic metals in our tests, it missed measured formation enthalpies by 0.08 eV per atom and volumes by 2% on average. Its competing phases and elements may have used any of our builds. Put on one zero, their energies agreed within 0.13 meV per atom in nine of ten, but about one magnetic run in fifty ended in another state."}, "notes": ["A learned potential took the relaxation's first steps, and DFT finished it. No distortion of lower symmetry was looked for, except any that an order of spins or orbitals brings, so the crystal may be unstable against one.", "The hull is built from a list of measured and predicted phases of these elements, in the same method. Most of those were relaxed by a learned potential and then loosely by DFT, which in a few left the potential's cell as it was.", "In our tests the cohesive energies of 22 transition metals missed by 0.4 eV per atom on average, and a compound carries its elements' errors in proportion.", "The states at the Fermi level are averaged over about 0.1 eV.", "A label such as Fe1 counts that element's sites, in the structure's order.", "The formation energy is relative to ferromagnetic bcc Fe, fcc Al and diamond Ge.", "r²SCAN puts the magnetic metals Cr, Fe and Co too low in energy beside many of their compounds, so one that has been made can seem unstable, most of all where that element is among its competing phases. In our tests, the formation energies of CoSb, Co₂P, Zr₂Co, HfCo₂, FeGe, FeSi and Cr₃Si lay about 0.1 to 0.2 eV per atom above measured ones, but those of Pt's alloys with Cr or Fe (CrPt₃, FePt, FePt₃ and Fe₃Pt) lay about as far below.", "r²SCAN can give a metal moments that are too large, or that the real one lacks, and can choose the wrong order."], "caution": "Some of these results are doubtful; see the notes after them.", "values": {"formation_energy_eV_per_atom": -0.083, "energy_above_hull_meV_per_atom": 49, "cohesive_energy_eV_per_atom": 4.52, "band_gap_eV": 0.0, "states_at_fermi_level_per_eV_per_atom": 0.51, "unenhanced_sommerfeld_coefficient_mJ_per_K2_per_mol_of_atoms": 1.2, "density_g_per_cm3": 7.39, "volume_Å3_per_atom": 12.21, "magnetic_order": "ferromagnetic", "kind_of_order_is_decided_in_this_method": true, "net_moment_μB_per_formula_unit": 15.05, "dimensions_of_bonding": 3, "is_polar": false, "nearest_neighbours_Å": {"Fe–Fe": 2.48, "Fe–Al": 2.58, "Fe–Ge": 2.58}, "neighbours": {"Fe1": "8 Fe (2 at 2.49, 4 at 2.55 and 2 at 2.68 Å), 2 Al at 2.58 Å and 2 Ge at 2.62 Å [anticuboctahedron]", "Fe2": "8 Fe (2 at 2.48, 4 at 2.55 and 2 at 2.69 Å), 2 Ge at 2.58 Å and 2 Al at 2.62 Å [anticuboctahedron]", "Al": "12 Fe (6 at 2.58 and 6 at 2.62 Å) [anticuboctahedron]", "Ge": "12 Fe (6 at 2.58 and 6 at 2.62 Å) [anticuboctahedron]"}, "shortest_distances_of_other_pairs_Å": {"Al–Ge": 3.66}, "lowest_mixture_of_other_formulas": [{"formula": "Fe3Al", "space_group": "R-3m", "share_of_atoms": 0.5, "formation_energy_eV_per_atom": -0.188, "structure_is_from": "our own calculations"}, {"formula": "Fe3Ge", "space_group": "Pm-3m", "share_of_atoms": 0.5, "formation_energy_eV_per_atom": -0.075, "structure_is_from": "the Materials Project"}], "energy_above_that_mixture_meV_per_atom": 49}, "structure": {"cell": {"a": 5.167, "c": 4.225}, "sites": [["Fe", "3j", 0.5063, 0.4937, 0], ["Fe", "3k", 0.8267, 0.1733, 0.5], ["Al", "1a", 0, 0, 0], ["Ge", "1d", "1/3", "2/3", 0.5]], "relaxed_in": "r²SCAN", "before_relaxation": {"source": "a calculated one from the Alexandria database", "space_group": "P-6m2", "cell": {"a": 5.147, "c": 4.193}, "sites": [["Fe", "3j", 0.5055, 0.4945, 0], ["Fe", "3k", 0.8282, 0.1718, 0.5], ["Al", "1a", 0, 0, 0], ["Ge", "1d", "1/3", "2/3", 0.5]]}}, "notes_on_the_results": {"notes": ["Another structure of this formula, one built by analogy with a form of Ni₆AlGe, in space group P4/mmm, lies 44 meV per atom below the crystal. That structure has a formation energy of −0.126 eV per atom and 12.1 Å³ per atom, and is listed with 8 atoms in its primitive cell. On its own mesh of k-points, that structure's gap is zero in r²SCAN."]}, "run_times": {"relaxation_and_ground_state": ["The learned potential PET-OMat, first guess at the structure, which DFT may not use (8 atoms): 12 s on 4 vCPUs (Intel Xeon).", "r²SCAN single point, 9 runs (8 atoms): from 7 s (441 k-points, light settings) to 42 s (1,200 k-points, spin-polarised) on 4 vCPUs (Intel Xeon), summing to 3.1 min.", "r²SCAN single point, 6 runs (16 atoms, spin-polarised): from 8 s (216 k-points, light settings) to 20 s (448 k-points) on 16 vCPUs (AMD EPYC), summing to 75 s.", "r²SCAN relaxation, 4 runs (spin-polarised): from 14 s (8 atoms, 576 k-points, 6 steps) to 24 s (16 atoms, 180 k-points, 8 steps) on 16 vCPUs (AMD EPYC), summing to 77 s.", "r²SCAN single point with band energies (8 atoms, 1,200 k-points, bands at 209 k-points, spin-polarised): 15 s on 16 vCPUs (AMD EPYC).", "Together these used 58 vCPU-minutes."]}}